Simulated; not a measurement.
{"formula": "La2Pt4Ge3P", "space_group": "Pm", "property": "orbital make-up of the electronic states", "method": {"name": "r²SCAN, with Löwdin's projections of the states", "program": "our DFT code", "known_error": "In our tests on 61 crystals, our DFT code and VASP agreed within 0.05 eV on a centre and 1 point on a share nine times in ten, but another choice of orbitals often changes a share by 10 to 60% of itself, and typically moves a centre by 0.1 eV, or by 0.3 for an early metal's d and 0.7 for a metal's p."}, "notes": ["Our DFT code projects the states on free atoms' orbitals, made orthogonal by Löwdin's method, and our own script averages over energy, so counts and shares are approximate.", "A shell's centre is the mean energy of the middle 80% of its filled states, over all its element's atoms, and its marks are the means around their 10% and 90% points. Its count includes its share of the bonds, so a formally empty shell has one too.", "Energies are from the Fermi level, and states are counted down to −12 eV, or −17 for La 5d, Ge 4s, Ge 4p and P 3p. A shell may have gaps between its marks, so its centre is a mean and needn't be a level. Weight in a distant band can pull a mark far out, and the centre too.", "Densities of states are of both spins, and are converged to about 5%, except beside narrow peaks and in dips. Those at the Fermi level are averaged over about 0.1 eV, so beside a steep edge they take in its tail.", "The rest of the states lies in shells that aren't named, such as most elements' outer s, or in no orbital, as between the atoms. Most metals' empty p shells aren't projected on, so their neighbours' counts and shares take in part of that weight.", "The d shell of La is wide enough to take in part of the neighbours' states, so its weight in the filled states and at the Fermi level can be too high.", "The f shell of La is empty in the free atom, so its count is mixed in from other states, and its weight in the filled states and at the Fermi level depends much on the projection.", "These states are calculated without spin–orbit coupling, which would split Pt 5d."], "values": {"filled_shells": {"La 5d": {"electrons_per_atom": 2.2, "centre_eV": -2.92, "lower_mark_eV": null, "upper_mark_eV": -0.4}, "La 4f": {"electrons_per_atom": 0.2, "centre_eV": -2.2, "lower_mark_eV": -5.6, "upper_mark_eV": -0.2}, "Pt 5d": {"electrons_per_atom": 8.9, "centre_eV": -3.94, "lower_mark_eV": -5.9, "upper_mark_eV": -1.8}, "Ge 4s": {"electrons_per_atom": 1.4, "centre_eV": -9.1, "lower_mark_eV": -11.0, "upper_mark_eV": -2.6}, "Ge 4p": {"electrons_per_atom": 2.7, "centre_eV": -3.78, "lower_mark_eV": -6.9, "upper_mark_eV": -0.7}, "P 3p": {"electrons_per_atom": 3.6, "centre_eV": -4.78, "lower_mark_eV": -6.8, "upper_mark_eV": -0.8}}, "states_at_the_fermi_level_per_eV_per_atom": 0.5, "mean_states_per_eV_per_atom_in_ranges_from_the_fermi_level": {"−1.5 to 0 eV": 0.54, "−0.3 to 0 eV": 0.51, "0 to 0.3 eV": 0.41, "0 to 1.5 eV": 0.33}, "shares_at_the_fermi_level_percent": {"Pt 5d": 27, "La 5d": 26, "Ge 4p": 21, "P 3p": 8, "Ge 4s": 5, "La 4f": 5, "the rest": 8}, "states_at_the_fermi_level_per_eV_per_atom_of_its_element": {"La 5d": 0.65, "La 4f": 0.12, "Pt 5d": 0.33, "Ge 4s": 0.086, "Ge 4p": 0.36, "P 3p": 0.38}}, "structure": {"cell": {"a": 4.397, "b": 4.379, "c": 9.904, "beta": 90.33}, "sites": [["La", "1a", 0, 0, 0], ["La", "1b", 0.4976, 0.5, 0.5006], ["Pt", "1a", 0.5233, 0, 0.7607], ["Pt", "1a", 0.9999, 0, 0.3725], ["Pt", "1b", 0.4952, 0.5, 0.119], ["Pt", "1b", 0.9598, 0.5, 0.7563], ["Ge", "1a", 0.0147, 0, 0.6231], ["Ge", "1a", 0.4993, 0, 0.2482], ["Ge", "1b", 0.9955, 0.5, 0.2479], ["P", "1b", 0.4718, 0.5, 0.8761]], "relaxed_in": "r²SCAN", "starting_structure": "a calculated one, made by putting other elements into a structure from the Materials Project or the Crystallography Open Database and relaxing it with the learned potential PET-OMat"}, "ground_state": {"method": "r²SCAN", "program": "our DFT code", "energy_above_hull_meV_per_atom": 31, "magnetic_order": "none"}, "notes_on_the_results": {"notes": ["Part of La 5d lies far down, among the s bands, which pull its lower mark down to −8.4 eV, so that isn't given as a value.", "Within 1.5 eV of the Fermi level the density of states, per eV and atom and averaged over about 0.1 eV, is highest (0.73) at −0.95 eV. Within 1.5 eV of the Fermi level it is lowest (0.23) at +1.10 eV."]}, "run_times": {"this_property": ["Our DFT code, r²SCAN single point with density of states (10 atoms, 256 k-points, 1,575-point k-mesh for the density of states): 74 s on 16 vCPUs (AMD EPYC)."]}}